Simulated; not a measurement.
{"formula": "CsAgCu2Br6", "space_group": "P-1", "property": "relaxed structure and formation energy", "method": {"name": "r²SCAN+rVV10", "program": "dft", "known_error": "On compounds with a large volume per atom in our tests, it missed measured formation enthalpies by 0.06 eV per atom and volumes by 1.7% on average. Its competing phases and elements may have used any of our builds. Put on one zero, their energies agreed within 0.13 meV per atom in nine of ten, but about one magnetic run in fifty ended in another state."}, "notes": ["A learned potential took the relaxation's first steps, and DFT finished it. No distortion of lower symmetry was looked for, except any that an order of spins or orbitals brings, so the crystal may be unstable against one.", "The hull is built from a list of measured and predicted phases of these elements, in the same method. Most of those were relaxed by a learned potential and then loosely by DFT, which in a few left the potential's cell as it was.", "In our tests the cohesive energies of 22 transition metals missed by 0.4 eV per atom on average, and a compound carries its elements' errors in proportion.", "The states at the Fermi level are averaged over about 0.1 eV.", "A label such as Br1 counts that element's sites, in the structure's order.", "The formation energy is relative to bcc Cs, fcc Ag, fcc Cu and solid Br₂.", "Our list of phases has no other structure of this formula, so none was compared.", "r²SCAN binds monovalent Cu in halides too weakly against divalent Cu and the metal, by 0.3 to 0.5 eV for each Cu atom in our tests against measurement. So it makes the real CuCl, CuBr and CuI unstable, and halides with less Cu too stable.", "Without a U, r²SCAN+rVV10 can turn an insulating oxide or halide with moments into a metal.", "r²SCAN+rVV10 can give a metal moments that are too large, or that the real one lacks, and can choose the wrong order."], "values": {"formation_energy_eV_per_atom": -0.703, "energy_above_hull_meV_per_atom": 69, "cohesive_energy_eV_per_atom": 2.81, "band_gap_eV": 0.0, "states_at_fermi_level_per_eV_per_atom": 0.32, "unenhanced_sommerfeld_coefficient_mJ_per_K2_per_mol_of_atoms": 0.75, "density_g_per_cm3": 4.65, "volume_Å3_per_atom": 30.23, "magnetic_order": "antiferromagnetic", "kind_of_order_is_decided_in_this_method": true, "net_moment_μB_per_formula_unit": 0.0, "dimensions_of_bonding": 3, "is_polar": false, "nearest_neighbours_Å": {"Cu–Br": 2.36, "Ag–Br": 2.62, "Cs–Br": 3.62}, "neighbours": {"Cs": "12 Br at 3.62 to 4.30 Å", "Ag": "6 Br (2 at 2.62, 2 at 2.63 and 2 at 3.34 Å) [AgBr₆ octahedron, uneven bonds, angles 79 to 101°]", "Cu": "4 Br (2 at 2.36, 1 at 2.43 and 1 at 2.46 Å) and 1 Cu at 2.78 Å [CuBr₄ tetrahedron, angles 99 to 130°]", "Br1": "1 Cu at 2.36 Å, 1 Ag at 2.62 Å (Cu–Br–Ag 96°) and 2 Cs at 3.77 and 3.86 Å", "Br2": "2 Cu at 2.43 and 2.46 Å (69° apart), 1 Ag at 3.34 Å and 2 Cs at 3.74 and 4.30 Å", "Br3": "1 Cu at 2.36 Å, 1 Ag at 2.63 Å (Cu–Br–Ag 148°) and 2 Cs at 3.62 and 3.93 Å"}, "shortest_distances_of_other_pairs_Å": {"Ag–Cu": 3.7}, "lowest_mixture_of_other_formulas": [{"formula": "CsCuBr3", "space_group": "I4/mmm", "share_of_atoms": 0.5, "formation_energy_eV_per_atom": -1.117, "structure_is_by_analogy": true}, {"formula": "CuBr2", "space_group": "C2/m", "share_of_atoms": 0.3, "formation_energy_eV_per_atom": -0.422, "structure_is_from": "the Materials Project"}, {"formula": "AgBr", "space_group": "Fm-3m", "share_of_atoms": 0.2, "formation_energy_eV_per_atom": -0.436, "structure_is_from": "the Materials Project"}], "energy_above_that_mixture_meV_per_atom": 69}, "structure": {"cell": {"a": 6.623, "b": 6.765, "c": 7.165, "alpha": 107.32, "beta": 92.61, "gamma": 97.86}, "sites": [["Cs", "1a", 0, 0, 0], ["Ag", "1e", 0.5, 0.5, 0], ["Cu", "2i", 0.3855, 0.8094, 0.4924], ["Br", "2i", 0.1879, 0.597, 0.2021], ["Br", "2i", 0.2601, 0.1436, 0.5946], ["Br", "2i", 0.4299, 0.7566, 0.8012]], "relaxed_in": "r²SCAN+rVV10", "before_relaxation": {"source": "a calculated one from the Alexandria database", "space_group": "R-3", "cell": {"a": 7.311, "c": 24.347}, "sites": [["Cs", "3a", 0, 0, 0], ["Ag", "3b", 0, 0, 0.5], ["Cu", "6c", 0, 0, 0.2282], ["Br", "18f", 0.0084, 0.3916, 0.0977]]}}, "notes_on_the_results": {"notes": ["The crystal's relaxation began in space group R-3 with 10 atoms in the primitive cell, and didn't keep that symmetry.", "Through its 6 Br, Ag shares edges with 2 Cu, and corners with 4 Cu. Through its 4 Br, Cu shares edges with 1 Ag and 1 Cu, and corners with 2 Ag. That count leaves out Cs."]}, "run_times": {"relaxation_and_ground_state": ["The learned potential PET-MAD, first guess at the structure, which DFT may not use (10 atoms): 11 s on 4 vCPUs (AMD EPYC).", "r²SCAN+rVV10 single point, 3 runs (10 atoms): from 11 s (81 k-points, light settings) to 13 s (49 k-points, spin-polarised, light settings) on 4 vCPUs (Intel Xeon), summing to 36 s.", "r²SCAN+rVV10 single point, 20 runs: from 9 s (10 atoms, 81 k-points, spin-polarised, light settings) to 59 s (20 atoms, 64 k-points, spin-polarised, light settings) on 16 vCPUs (Intel Xeon), summing to 7.4 min.", "r²SCAN+rVV10 relaxation, 6 runs: from 14 s (10 atoms, 128 k-points, 4 steps) to 6.2 min (20 atoms, 60 k-points, spin-polarised, 31 steps) on 16 vCPUs (Intel Xeon), summing to 14 min.", "r²SCAN+rVV10 single point, 16 runs: from 36 s (10 atoms, 36 k-points, spin-polarised) to 6.3 min (10 atoms, 315 k-points, spin-polarised) on 4 vCPUs (Intel Xeon), summing to 31 min.", "r²SCAN+rVV10 single point, 2 runs (20 atoms, 168 k-points, spin-polarised): 2.6 to 4.1 min each on 16 vCPUs (Intel Xeon).", "r²SCAN+rVV10 relaxation, 4 runs (spin-polarised): from 90 s (10 atoms, 144 k-points, 7 steps) to 5.5 min (20 atoms, 72 k-points, 7 steps) on 16 vCPUs (Intel Xeon), summing to 14 min.", "r²SCAN+rVV10 single point with band energies (20 atoms, 168 k-points, bands at 226 k-points, spin-polarised): 4.1 min on 16 vCPUs (Intel Xeon).", "Together these used 14 vCPU-hours."]}}